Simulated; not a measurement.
{"formula": "Mg4CuAg2", "space_group": "R-3m", "property": "orbital make-up of the electronic states", "method": {"name": "r²SCAN, with Löwdin's projections of the states", "program": "our DFT code", "known_error": "In our tests on 61 crystals, our DFT code and VASP agreed within 0.05 eV on a centre and 1 point on a share nine times in ten, but another choice of orbitals often changes a share by 10 to 60% of itself, and typically moves a centre by 0.1 eV, or by 0.3 for an early metal's d and 0.7 for a metal's p."}, "notes": ["Our DFT code projects the states on free atoms' orbitals, made orthogonal by Löwdin's method, and our own script averages over energy, so counts and shares are approximate.", "A shell's centre is the mean energy of the middle 80% of its filled states, over all its element's atoms, and its marks are the means around their 10% and 90% points. Its count includes its share of the bonds, so a formally empty shell has one too.", "Energies are from the Fermi level, and states are counted down to −12 eV. A shell may have gaps between its marks, so its centre is a mean and needn't be a level. Weight in a distant band can pull a mark far out, and the centre too.", "Densities of states are of both spins, and are converged to about 5%, except beside narrow peaks and in dips. Those at the Fermi level are averaged over about 0.1 eV, so beside a steep edge they take in its tail."], "caution": "Some of these results are doubtful; see the notes after them.", "values": {"filled_shells": {"Cu 3d": {"electrons_per_atom": 9.9, "centre_eV": -3.04, "lower_mark_eV": -3.5, "upper_mark_eV": -2.6}, "Ag 4d": {"electrons_per_atom": 9.9, "centre_eV": -5.56, "lower_mark_eV": -5.9, "upper_mark_eV": -5.1}}, "states_at_the_fermi_level_per_eV_per_atom": 0.29, "mean_states_per_eV_per_atom_in_ranges_from_the_fermi_level": {"−1.5 to 0 eV": 0.34, "−0.3 to 0 eV": 0.31, "0 to 0.3 eV": 0.29, "0 to 1.5 eV": 0.29}, "shares_at_the_fermi_level_percent": {"Cu 3d": 3, "Ag 4d": 2, "the rest": 95}, "states_at_the_fermi_level_per_eV_per_atom_of_its_element": {"Cu 3d": 0.053, "Ag 4d": 0.02}}, "structure": {"cell": {"a": 4.58, "c": 21.948}, "sites": [["Mg", "6c", 0, 0, 0.1266], ["Mg", "6c", 0, 0, 0.3784], ["Cu", "3a", 0, 0, 0], ["Ag", "6c", 0, 0, 0.2544]], "relaxed_in": "r²SCAN", "starting_structure": "a calculated one from the Alexandria database"}, "ground_state": {"method": "r²SCAN", "program": "our DFT code", "energy_above_hull_meV_per_atom": 73, "magnetic_order": "none"}, "notes_on_the_results": {"notes": ["Within 1.5 eV of the Fermi level the density of states, per eV and atom and averaged over about 0.1 eV, is highest (0.37) at −0.40 eV. Within 1.5 eV of the Fermi level it is lowest (0.28) at +1.25 eV.", "The rest of the states lies in shells that aren't named, such as most elements' outer s, or in no orbital, as between the atoms. At the Fermi level it is so large that the named shells are a poor description. Most metals' empty p shells aren't projected on, so their neighbours' counts and shares take in part of that weight."]}, "run_times": {"this_property": ["Our DFT code, r²SCAN single point with density of states (7 atoms, 9×9×9 k-mesh, 17×17×17 k-mesh for the density of states): 17 s on 16 vCPUs (AMD EPYC)."]}}